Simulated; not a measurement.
{"formula": "SrRhInSn", "space_group": "R3m", "property": "relaxed structure and formation energy", "method": {"name": "r²SCAN", "program": "dft", "known_error": "On alloys and other crystals with few anions or none in our tests, it missed measured formation enthalpies by 0.05 eV per atom and volumes by 1.5% on average. Its competing phases and elements may have used any of our builds. Put on one zero, their energies agreed within 0.13 meV per atom in nine of ten, but about one magnetic run in fifty ended in another state."}, "notes": ["A learned potential took the relaxation's first steps, and DFT finished it. No distortion of lower symmetry was looked for, except any that an order of spins or orbitals brings, so the crystal may be unstable against one.", "The values with spin–orbit coupling rest on a further run, with no atom moved. All the others leave it out.", "The hull is built from a list of measured and predicted phases of these elements, in the same method. Most of those were relaxed by a learned potential and then loosely by DFT, which in a few left the potential's cell as it was.", "In our tests the cohesive energies of 22 transition metals missed by 0.4 eV per atom on average, and a compound carries its elements' errors in proportion.", "The states at the Fermi level are averaged over about 0.1 eV.", "The formation energy is relative to fcc Sr (ferromagnetic in r²SCAN, unlike the real metal; the moments lower that metal by about 8 meV per Sr atom), fcc Rh, tetragonal In and grey Sn.", "Our list of phases has no other structure of this formula, so none was compared.", "r²SCAN puts grey tin, the reference for Sn, about 0.1 eV per atom too far below white tin, the metal (against the real difference in Mehl et al., arXiv:2010.07168). So a metal's formation energy can be about 0.1 eV too high for each Sn atom, as our fit to measured intermetallics also finds, with a wide scatter. That changes its energy above the hull only where elemental Sn is a competing phase."], "structure": {"cell": {"a": 4.595, "c": 17.294}, "sites": [["Sr", "3a", 0, 0, 0], ["Rh", "3a", 0, 0, 0.1783], ["In", "3a", 0, 0, 0.5464], ["Sn", "3a", 0, 0, 0.7946]], "relaxed_in": "r²SCAN", "before_relaxation": {"source": "a calculated one from the Alexandria database", "space_group": "R3m", "cell": {"a": 4.646, "c": 17.153}, "sites": [["Sr", "3a", 0, 0, 0], ["Rh", "3a", 0, 0, 0.1793], ["In", "3a", 0, 0, 0.5475], ["Sn", "3a", 0, 0, 0.794]]}}, "values": {"formation_energy_eV_per_atom": -0.556, "energy_above_hull_meV_per_atom": 101, "cohesive_energy_eV_per_atom": 3.78, "band_gap_eV": 0.0, "states_at_fermi_level_per_eV_per_atom": 0.52, "unenhanced_sommerfeld_coefficient_mJ_per_K2_per_mol_of_atoms": 1.22, "density_g_per_cm3": 6.68, "volume_Å3_per_atom": 26.35, "magnetic_order": "none", "formation_energy_with_spin_orbit_eV_per_atom": -0.557, "band_gap_with_spin_orbit_eV": 0.0, "states_at_fermi_level_with_spin_orbit_per_eV_per_atom": 0.52, "dimensions_of_bonding": 3, "is_polar": true, "nearest_neighbours_Å": {"Rh–In": 2.72, "Rh–Sn": 2.79, "Sr–Rh": 3.08}, "neighbours": {"Sr": "4 Rh (1 at 3.08 and 3 at 3.77 Å), 3 In at 3.37 Å and 4 Sn (3 at 3.45 and 1 at 3.55 Å)", "Rh": "3 In at 2.72 Å, 3 Sn at 2.79 Å and 4 Sr (1 at 3.08 and 3 at 3.77 Å)", "In": "3 Rh at 2.72 Å, 3 Sn at 3.03 Å and 3 Sr at 3.37 Å", "Sn": "3 Rh at 2.79 Å, 3 In at 3.03 Å and 4 Sr (3 at 3.45 and 1 at 3.55 Å)"}, "lowest_mixture_of_other_formulas": [{"formula": "SrRh2Sn2", "space_group": "P4/nmm", "share_of_atoms": 0.625, "formation_energy_eV_per_atom": -0.679, "structure_is_from": "OQMD"}, {"formula": "SrIn2", "space_group": "P6_3/mmc", "share_of_atoms": 0.375, "formation_energy_eV_per_atom": -0.621, "structure_is_from": "the Materials Project"}], "energy_above_that_mixture_meV_per_atom": 101}, "notes_on_the_results": {"notes": ["No lower state came from starting with parallel or opposed spins."]}, "run_times": {"relaxation_and_ground_state": ["The learned potential PET-MAD, first guess at the structure, which DFT may not use (4 atoms): 10 s on 4 vCPUs (Intel Xeon).", "r²SCAN single point, 8 runs: from 5 s (4 atoms, 338 k-points, light settings) to 18 s (8 atoms, 160 k-points, spin-polarised, light settings) on 4 vCPUs (AMD EPYC), summing to 73 s.", "r²SCAN single point (8 atoms, 196 k-points, spin-polarised, light settings): 15 s on 16 vCPUs (AMD EPYC).", "r²SCAN relaxation (4 atoms, 432 k-points, 6 steps): 15 s on 4 vCPUs (AMD EPYC).", "r²SCAN relaxation (4 atoms, 2,646 k-points, 6 steps): 19 s on 16 vCPUs (AMD EPYC).", "r²SCAN single point with band energies (4 atoms, 500 k-points, bands at 208 k-points): 17 s on 4 vCPUs (AMD EPYC).", "r²SCAN single point with density of states (4 atoms, 1,600 k-points): 21 s on 4 vCPUs (AMD EPYC).", "r²SCAN+SOC single point with density of states (4 atoms, 1,600 k-points): 20 s on 16 vCPUs (AMD EPYC).", "Together these used 23 vCPU-minutes."]}}